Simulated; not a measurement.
{"formula": "CsTmZnTe3", "space_group": "Cmcm", "property": "surface energy and band edges", "of": {"face": "(0 1 0)", "termination": "half a plane of Cs, with half a plane of Cs at 0.16 Å and 2 Te at 2.23 Å beneath it as cut"}, "method": {"name": "r²SCAN+rVV10 on a slab, with HSE06 for the band edges that are marked so", "program": "our DFT code", "known_error": "In our tests on ten faces, ionisation energies were on average 0.4 eV off in HSE06 and 0.8 in r²SCAN, and up to 1.1 and 1.7 too low (MgO), and seven faces' affinities 0.3 and 0.4 eV off on average, and up to 0.9 and 1.2; the surface energy is untested."}, "notes": ["The cut isn't flat, but goes round some atoms.", "The cut breaks 16.0 Cs–Te (3.81 to 4.07 Å) bonds per nm², for the two new faces together.", "The band edges leave out the 4f levels of Tm, which may really lie in the gap and set the ionisation energy or the affinity.", "The slab is bare and stoichiometric. A learned potential (PET-OMat) chose its cut and starting positions, from which r²SCAN+rVV10 relaxed it, with its middle held. A reconstruction may have been missed.", "The remaining notes are on the crystal's structure and ground state.", "Tm is calculated as trivalent, with its 4f electrons held in the core, so their moment and levels are left out. Its PAW file is pslibrary's, regenerated with an added f projector that was set by agreement with VASP.", "Tm's empty 4f level may really lie below the conduction band, and narrow the gap.", "The gap in r²SCAN+rVV10 is typically 20 to 30% too narrow, by our tests.", "With spin–orbit coupling a gap in r²SCAN+rVV10 is usually too narrow, so it needn't be nearer the real one than the gap without.", "The ground state's values with spin–orbit coupling are our DFT code's without it, plus the changes that VASP finds in r²SCAN, since our DFT code can't add it with our PAW files that hold 4f electrons in the core."], "caution": "The crystal's structure or ground state is in some doubt; see the notes after the results.", "values": {"surface_energy_J_per_m2": 0.3, "ionisation_energy_eV": 2.58, "electron_affinity_eV": 0.86, "ionisation_energy_hse06_eV": 2.79, "electron_affinity_hse06_eV": 0.7, "gap_at_face_eV": 1.72, "tensile_surface_stress_averaged_over_directions_N_per_m": 0.0, "outer_atoms_move_out_from_slab_middle_A": {"Cs": -0.31}}, "structure": {"cell": {"a": 4.346, "b": 16.742, "c": 11.509}, "sites": [["Cs", "4c", 0, 0.2549, 0.25], ["Tm", "4a", 0, 0, 0], ["Zn", "4c", 0, 0.5401, 0.25], ["Te", "4c", 0, 0.9419, 0.25], ["Te", "8f", 0, 0.3784, 0.5547]], "relaxed_in": "r²SCAN+rVV10", "starting_structure": "a measured one from the Crystallography Open Database", "slab": {"atoms": 72, "thickness_A": 25.1, "surface_cell": {"a": 8.69, "b": 11.51, "gamma": 90.0}}}, "ground_state": {"method": "r²SCAN+rVV10", "program": "our DFT code", "energy_above_hull_meV_per_atom": 0, "magnetic_order_without_4f_moments": "none"}, "notes_on_the_results": {"notes": ["The values leave out spin–orbit coupling, which takes the crystal's gap from 1.72 to 1.48 eV, and can move both band edges.", "Another cut of this face gives 0.32 J/m².", "The remaining notes are on the crystal's structure and ground state.", "The ground state's band edges weren't searched for again with spin–orbit coupling, so its gap with that may be too wide."]}, "run_times": {"this_property": ["The learned potential PET-OMat, first guess at the structure, which DFT may not use (12 atoms): 14 s on 4 vCPUs (AMD EPYC).", "The learned potential PET-OMat, screening and relaxations of candidate slabs, 3 runs (at most 128 atoms): from 34 s (1 face) to 4.8 min (15 faces) on 16 vCPUs, summing to 6.6 min.", "Our DFT code, r²SCAN+rVV10 relaxation in a fixed cell (48 atoms, 4 k-points, cell with vacuum, 6 steps): 45 s on 16 vCPUs (AMD EPYC).", "Our DFT code, r²SCAN+rVV10 relaxation in a fixed cell (24 atoms, 8 k-points, cell with vacuum, 5 steps): 69 s on 4 vCPUs (AMD EPYC 9R45).", "Our DFT code, r²SCAN+rVV10 relaxation in a fixed cell (36 atoms, 4 k-points, cell with vacuum, 5 steps): 5 s on one H100 GPU.", "Our DFT code, r²SCAN+rVV10 single point, 3 runs: from 7 s (24 atoms, 18 k-points) to 41 s (48 atoms, 6 k-points, cell with vacuum) on 16 vCPUs, summing to 64 s.", "Our DFT code, r²SCAN+rVV10 single point, 3 runs: from 9 s (12 atoms, 30 k-points) to 55 s (24 atoms, 10 k-points, cell with vacuum) on 4 vCPUs, summing to 75 s.", "Our DFT code, r²SCAN+rVV10 relaxation in a fixed cell, 5 runs (cell with vacuum): from 28 s (36 atoms, 8 k-points, 2 steps) to 73 s (72 atoms, 4 k-points, 5 steps) on 16 vCPUs (AMD EPYC), summing to 3.9 min.", "Our DFT code, r²SCAN+rVV10 single point, 8 runs: from 13 s (24 atoms, 30 k-points) to 48 s (72 atoms, 6 k-points, cell with vacuum) on 16 vCPUs (AMD EPYC), summing to 4.1 min.", "Our DFT code, r²SCAN+rVV10 single point, 2 runs (24 atoms, cell with vacuum): 30 s (3 k-points) and 32 s (6 k-points) on 4 vCPUs (AMD EPYC).", "Our DFT code, r²SCAN+rVV10 single point with band energies, 4 runs (cell with vacuum): from 61 s (36 atoms, 10 k-points, bands at 21 k-points) to 2.5 min (48 atoms, 10 k-points, bands at 21 k-points) on 16 vCPUs (AMD EPYC), summing to 7.9 min.", "Our DFT code, r²SCAN+rVV10 single point with band energies, 2 runs (12 atoms, bands at 1 k-point): 13 s (20 k-points) and 14 s (24 k-points) on 4 vCPUs (AMD EPYC).", "Our DFT code, HSE06 single point with band energies (12 atoms, 24 k-points, bands at 1 k-point): 3.0 min on 16 vCPUs (AMD EPYC).", "Our DFT code, HSE06 single point (48 atoms, 4 k-points, cell with vacuum): 53 min on 32 vCPUs (AMD EPYC).", "Our DFT code, HSE06 single point, 3 runs (cell with vacuum): from 5.9 min (24 atoms, 3 k-points) to 59 min (36 atoms, 3 k-points) on 16 vCPUs (AMD EPYC), summing to 74 min.", "Together these used 55 vCPU-hours and 5 s of an H100.", "These runs were for 4 cuts of its faces together."]}}